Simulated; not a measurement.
{"formula": "MnPtSnO6", "space_group": "P4_2nm", "property": "a calculation that gave no result", "of": {"calculation": "magnetocrystalline anisotropy", "settings": {"functional": "r2SCAN", "self-consistent": false}}, "method": {"name": "magnetocrystalline anisotropy, for the crystal as relaxed in r²SCAN+U (U = 1.7 eV on Mn)", "program": "dft"}, "notes": ["The remaining notes are on the crystal's structure and ground state.", "In our tests on oxides, the gap in r²SCAN with a U missed measured ones by 0.5 eV on average, and was about as often too wide as too narrow.", "r²SCAN+U can choose the wrong magnetic order, or give one to a crystal that really has none."], "structure": {"cell": {"a": 4.567, "c": 9.283}, "sites": [["Mn", "2a", 0, 0, 0], ["Pt", "2a", 0, 0, 0.3345], ["Sn", "2a", 0, 0, 0.6676], ["O", "4c", 0.1839, 0.1839, 0.1597], ["O", "4c", 0.1915, 0.1915, 0.8413], ["O", "4c", 0.202, 0.202, 0.4993]], "relaxed_in": "r²SCAN+U (U = 1.7 eV on Mn)", "starting_structure": "a calculated one from the Alexandria database"}, "ground_state": {"method": "r²SCAN+U", "program": "dft", "energy_above_hull_meV_per_atom": 44, "magnetic_order": "antiferromagnetic"}, "notes_on_the_results": {"notes": ["The anisotropy is not settled, since the spins' response to spin–orbit coupling comes out unstable. An unstable response may be the method's fault, or the calculated collinear order may be no minimum."]}, "run_times": {"this_calculation": ["r²SCAN single point with force-theorem magnetic anisotropy, stopped by an error, 3 runs (36 atoms, 54 k-points, spin-polarised): 2.5 to 3.6 min each on 16 vCPUs (AMD EPYC), summing to 8.6 min."]}}